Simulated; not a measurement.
{"formula": "Rb2Li2SeS", "space_group": "P4mm", "property": "relaxed structure and formation energy", "method": {"name": "r²SCAN+rVV10", "program": "dft"}, "notes": ["A learned potential took the relaxation's first steps, and DFT finished it. No distortion of lower symmetry was looked for, except any that an order of spins or orbitals brings, so the crystal may be unstable against one.", "The hull is built from a list of measured and predicted phases of these elements, in the same method. Most of those were relaxed by a learned potential and then loosely by DFT, which in a few left the potential's cell as it was.", "A label such as Rb1 counts that element's sites, in the structure's order.", "The formation energy is relative to bcc Rb, bcc Li, trigonal Se and orthorhombic S₈.", "Our list of phases has no other structure of this formula, so none was compared.", "The gap in r²SCAN+rVV10 is typically 20 to 30% too narrow, by our tests."], "structure": {"cell": {"a": 4.478, "c": 7.331}, "sites": [["Rb", "1a", 0, 0, 0], ["Rb", "1b", 0.5, 0.5, 0.3136], ["Li", "2c", 0.5, 0, 0.6685], ["Se", "1a", 0, 0, 0.4816], ["S", "1b", 0.5, 0.5, 0.84]], "relaxed_in": "r²SCAN+rVV10", "before_relaxation": {"source": "a calculated one from the Open Quantum Materials Database", "space_group": "P4mm", "cell": {"a": 4.51, "c": 7.438}, "sites": [["Rb", "1a", 0, 0, 0], ["Rb", "1b", 0.5, 0.5, 0.326], ["Li", "2c", 0.5, 0, 0.6736], ["Se", "1a", 0, 0, 0.4869], ["S", "1b", 0.5, 0.5, 0.8416]]}}, "values": {"formation_energy_eV_per_atom": -1.397, "energy_above_hull_meV_per_atom": 5, "cohesive_energy_eV_per_atom": 3.18, "band_gap_eV": 3.17, "gap_is_direct": false, "least_direct_gap_eV": 3.24, "density_g_per_cm3": 3.34, "volume_Å3_per_atom": 24.51, "magnetic_order": "none", "dimensions_of_bonding": 3, "is_polar": true, "nearest_neighbours_Å": {"Li–S": 2.57, "Li–Se": 2.63, "Rb–Li": 3.3, "Rb–Se": 3.4}, "neighbours": {"Rb1": "4 Li at 3.30 Å, 4 S at 3.38 Å, 2 Se at 3.53 and 3.80 Å and 4 Rb at 3.91 Å", "Rb2": "4 Se at 3.40 Å, 4 Li at 3.43 Å, 2 S at 3.47 and 3.86 Å and 4 Rb at 3.91 Å", "Li": "2 S at 2.57 Å, 2 Se at 2.63 Å, 4 Li at 3.17 Å and 2 Rb at 3.30 Å [LiS₂Se₂ tetrahedron, angles 105 to 121°]", "Se": "4 Li at 2.63 Å and 5 Rb (4 at 3.40 and 1 at 3.53 Å)", "S": "4 Li at 2.57 Å and 5 Rb (4 at 3.38 and 1 at 3.47 Å)"}, "lowest_mixture_of_other_formulas": [{"formula": "RbLiS", "space_group": "P4/nmm", "share_of_atoms": 0.5, "formation_energy_eV_per_atom": -1.412, "structure_is_from": "the Materials Project"}, {"formula": "RbLiSe", "space_group": "P4/nmm", "share_of_atoms": 0.5, "formation_energy_eV_per_atom": -1.394, "structure_is_from": "the Materials Project"}], "energy_above_that_mixture_meV_per_atom": 5}, "notes_on_the_results": {"notes": ["Through its 2 Se and 2 S, Li shares edges with 4 Li, and corners with 4 Li (Li–Se/S–Li 117 to 121°). That count leaves out Rb.", "No moments survive from a start with parallel spins.", "The band gap is indirect, from Z to Γ. The least direct gap lies at Γ."], "on_the_method": {"known_error": "On compounds with a large volume per atom in our tests, it missed measured formation enthalpies by 0.06 eV per atom and volumes by 1.7% on average. Its competing phases and elements may have used any of our builds. Put on one zero, their energies agreed within 0.13 meV per atom in nine of ten, but about one magnetic run in fifty ended in another state."}}, "run_times": {"relaxation_and_ground_state": ["The learned potential PET-MAD, first guess at the structure, which DFT may not use (6 atoms): 13 s on 4 vCPUs (Intel Xeon).", "r²SCAN+rVV10 single point, 2 runs (6 atoms): 7 s (294 k-points) and 16 s (75 k-points, spin-polarised) on 4 vCPUs (Intel Xeon).", "r²SCAN+rVV10 relaxation (6 atoms, 75 k-points, 6 steps): 7 s on 4 vCPUs (Intel Xeon).", "r²SCAN+rVV10 single point with band energies, 2 runs (6 atoms, 64 k-points): 14 s (bands at 64 k-points) and 16 s (bands at 11 k-points) on 4 vCPUs (Intel Xeon).", "Together these used 4.9 vCPU-minutes."]}}